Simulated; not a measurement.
{"formula": "SrZn3Ge2", "space_group": "C2/m", "property": "band gap", "method": {"name": "HSE06, without phonons or spin–orbit coupling", "program": "dft", "known_error": "In our tests HSE06 closed several narrow gaps, of up to 0.3 eV, and an optical one of 0.75 eV. A zero can also be false where the real crystal has a lower symmetry."}, "structure": {"cell": {"a": 16.233, "b": 4.157, "c": 7.667, "beta": 113.79}, "sites": [["Sr", "4i", 0.1459, 0, 0.0618], ["Zn", "4i", 0.0447, 0, 0.3924], ["Zn", "4i", 0.3193, 0, 0.5574], ["Zn", "4i", 0.406, 0, 0.3337], ["Ge", "4i", 0.1995, 0, 0.6883], ["Ge", "4i", 0.4849, 0, 0.82]], "relaxed_in": "r²SCAN", "starting_structure": "a calculated one from the Alexandria database"}, "values": {"band_gap_eV": 0.0}, "ground_state": {"method": "r²SCAN", "program": "dft", "energy_above_hull_meV_per_atom": 76, "band_gap_eV": 0.0, "magnetic_order": "none"}, "run_times": {"this_property": ["HSE06 single point with band energies (12 atoms, 80 k-points, bands at 10 k-points): 33 s on 16 vCPUs (AMD EPYC)."]}}